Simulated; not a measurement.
{"formula": "LiNbO3", "space_group": "R-3c", "property": "lattice thermal conductivity", "of": {"temperature_K": 300}, "method": {"name": "harmonic phonons by finite displacements in r²SCAN", "program": "Our DFT code for the forces and phonopy 4.13 for the interpolation, with our own scripts for the force constants and sums", "known_error": "In our tests of r²SCAN, 11 of 136 crystals with a measured structure had an imaginary mode, and in 7 crystals whose lowest mode was at 20i to 73i cm⁻¹, VASP's lay within 9 cm⁻¹ of it."}, "notes": ["The remaining notes are on the crystal's structure and ground state.", "The gap in r²SCAN is typically 20 to 30% too narrow, by our tests."], "caution": "Some of these results are doubtful; see the notes after them.", "structure": {"cell": {"a": 5.185, "c": 13.688}, "sites": [["Li", "6a", 0, 0, 0.25], ["Nb", "6b", 0, 0, 0], ["O", "18e", 0.3784, 0, 0.25]], "relaxed_in": "r²SCAN", "starting_structure": "a calculated one from the Materials Project"}, "values": {"conductivity_W_per_m_K": null}, "ground_state": {"method": "r²SCAN", "program": "our DFT code", "energy_above_hull_meV_per_atom": 32, "magnetic_order": "none"}, "notes_on_the_results": {"notes": ["No conductivity was calculated, since the Boltzmann equation needs every phonon to be real.", "There are imaginary modes at 4 of the 4 wavevectors that were calculated. The lowest calculated mode is 215i cm⁻¹ at Γ. It has 57% of its kinetic energy on O, 27% on Li and 16% on Nb, and moves the atoms mostly along c. Li moves furthest. So the crystal would distort at 0 K, unless zero-point motion prevents it. Heat can make such a structure stable, which harmonic phonons can't show.", "The remaining notes are on the crystal's structure and ground state.", "The crystal lies 32 meV per atom above another structure of this formula, a measured one (COD 2101175) in space group R3c."]}, "run_times": {"this_property": ["Our DFT code, r²SCAN single point, 9 runs (10 atoms, 200 k-points): 6 to 15 s each on 4 vCPUs (AMD EPYC), summing to 1.8 min.", "Our DFT code, r²SCAN single point, 21 runs (20 atoms, 100 k-points): 6 to 19 s each on 16 vCPUs, summing to 3.3 min.", "Our DFT code, r²SCAN DFPT permittivity and Born charges with their ground state (10 atoms, 108 k-points, 108-point k-mesh for the density and further k-points of its own for the field's response): 13 s on 4 vCPUs (AMD EPYC).", "phonopy, phonon spectrum and thermal properties from given force constants (10 atoms): 3 s on 4 vCPUs (AMD EPYC).", "phonopy, phonon density of states from given force constants (10 atoms): 2 s on 4 vCPUs (AMD EPYC).", "Together these used 62 vCPU-minutes."]}}